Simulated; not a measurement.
{"reaction": "[GeF(H₂O)₂]⁺ ⇌ [GeF(OH)(H₂O)] + H⁺", "what": "Loss of a proton from Ge(II) with 1 × fluoride, at a net charge of +1", "ligand": {"name": "fluoride", "as_a_neutral_molecule": "HF", "SMILES_without_its_movable_protons,_and_with_its_donors_numbered": "[F-:1]"}, "about": "An equilibrium in water at 25 °C and infinite dilution, of the sort that decides what wet etches, cleans and polishes dissolve and keep in solution. A complex here has one central atom, and is given in its lowest form found, with whatever number of bound waters that has. Ions and ligands are crossed to fill series, so many of these species would really precipitate, polymerise or react further, or form too slowly to be seen, and none of that is considered.", "series": ["Loss of a proton from M(II) with 1 × fluoride, at a net charge of +1", "Loss of a proton from Ge(II) with 1 × L, at a net charge of +1", "Loss of a proton from Ge(II) with n × fluoride, at a net charge of +2 − n", "Loss of a proton from Ge(II) with 1 × fluoride, at a net charge of q"], "method": {"solvent": "There are two models of the water, both inside a continuum. The fuller one gives each solute 12 explicit outer waters, beyond any that are bound to its centre. The other has no outer waters. The continuum has no hydrogen bonds, and hydrates small or highly charged ions too weakly, so without outer waters a reaction that neutralises charge is often too favourable by many powers of ten.", "structures": "The learned potential OrbMol-v2, with a cheap continuum and corrections from DFT, searched the number of bound waters, the donors, the protons' places, the shape and the conformation. The lowest forms were then relaxed in B3LYP-D4 by PySCF, in C-PCM water with SMD's radii, with def2-SVP on H to F, def2-TZVP on heavier atoms (less the main groups' f functions), and diffuse functions on N, chalcogens and halogens. They were ranked by their free energy in ωB97M-V, the main method, less 8 kJ/mol for each bound water, which is our estimate of its gain from outer waters. The lowest was given outer waters, as were any close second and any likely form with one or two more bound waters, which may last only among outer ones. The lowest of those was then taken, by that method and the potential's vibrations, or by DFT's own where those were in doubt. It's used in every method. The model with no outer waters uses the form from which that cluster was begun, which needn't be its own lowest. Except under its clusters, a species is described below as it is with no outer waters.", "outer_waters": "The learned potential searched about 250 arrangements of the outer waters on that form, and B3LYP-D4 relaxed the whole of the likeliest cluster in which the solute keeps its protons and ligands. Its vibrations are from one-sided differences of DFT's forces, less the potential's estimate of their anharmonic error. A solute X has the chemical potential of X(H₂O)₁₂, less that of (H₂O)₁₂ at a twelfth of the liquid's concentration. One minimum so stands for the liquid's many arrangements. Bound waters may come off as it relaxes, which leaves more than 12 outer ones, and those further ones are subtracted at water's own chemical potential. The solute's conformation isn't searched again among the waters, so it may keep an inner hydrogen bond that they would really open. A free ligand, or an ion with only water's ligands, usually has the mean of two or three independent searches. Any CCSD(T) value with outer waters is ωB97M-V's, plus what CCSD(T) changes in the reaction without them, in which each proton is for this counted as H₃O⁺ less H₂O. There is none if a species has another form among the waters.", "free_energies": "All methods share the terms for nuclear motion: a rigid rotor with B3LYP-D4's unscaled harmonic vibrations, from differences of its forces, with Grimme's free-rotor entropy for modes under about 100 cm⁻¹. Small imaginary wavenumbers, which waters' nearly free turns often give, count as real. The terms include the spin's multiplicity and the symmetry number, which for a complex and its clusters is that of its donors on the nearest ideal polyhedron, halved if it's chiral and its ligand isn't. A linear complex has the whole molecule's, if that is larger. Other forms, conformers and orbital degeneracy aren't counted. Solutes are at 1 mol/L, and water is the pure liquid.", "energies": "Final energies are single points by PySCF, in the def2-TZVPD basis with density fitting, in SMD's continuum of water at 25 °C, with SMD18's radii for Br and I and at least 2 Å for each metal. Elements past Kr have def2's scalar-relativistic core potentials, and there is no other relativity, no spin–orbit coupling and no counterpoise correction. The second continuum is C-PCM, with 1.2 times the van der Waals radii (1.32 Å for H, and at least 2.4 Å for metals) and no surface tensions. The values in a vacuum are on the same structures. There most ions with two or more negative charges don't bind their last electrons, which only the basis holds in. CCSD(T) is a composite estimate of its basis limit in a vacuum, with ωB97M-V's solvation energy added: Hartree–Fock in quadruple zeta, MP2's correlation extrapolated from triple and quadruple zeta (both by PySCF), and Psi4's DLPNO-CCSD(T) less its local MP2 in triple zeta, with its normal cut-offs, but for a tight one on pairs and looser ones on triples. The bases are jun-cc-pV(n+d)Z for H, B to F and Al to Cl, cc-pwCVnZ for the d block, and aug-cc-pwCVnZ less its highest diffuse shell for the heavier p block, with core potentials from Cu on. The d block's outer cores and the heavier p block's d shells are correlated, and other cores are frozen. On 14 small reactions of ours, the local approximation was 0.014 eV (0.6% of their mean size) from canonical CCSD(T) on average, and at most 0.04 eV (3%), and bound every complex a little too weakly.", "water": "With outer waters, a water molecule's chemical potential is the step from (H₂O)₁₂ to (H₂O)₁₃, by the means of about 16 searches of each. Without them, it's that of one molecule in the continuum, at 55.34 mol/L.", "protons": "With outer waters, the proton's chemical potential is calculated, as the step from (H₂O)₁₂ to H⁺(H₂O)₁₂. Without them it isn't calculated: its hydration free energy is −1112.5 kJ/mol, which Tissandier and colleagues derived from measurements (as given by Kelly, Cramer and Truhlar, J. Phys. Chem. B 111, 408).", "properties": "Charges, spins and Wiberg's bond orders are of ωB97M-V's orbitals in SMD, in intrinsic atomic orbitals that are built on the free atoms' Hartree–Fock orbitals. The frontier levels are that calculation's too, where the lowest empty one is often a diffuse state, and the dipole is about the centre of mass.", "tests": "Of 464 species that were searched again with twice the starts, 13 came out over 14 kJ/mol lower with outer waters, which is 2.5 powers of ten in a constant, and 13 as much higher. The largest fall was 25 kJ/mol. Of 925 searches of outer waters on ions that had several, 1 ended over 25 kJ/mol above their middle one, or the lower of two. Such a stray is left out, but wouldn't be noticed in a complex with a ligand, which nearly always has only one. In 189 reactions with no outer waters, ωB97M-V/def2-QZVPPD was 2.9 kJ/mol from the main method on average (4.2% of their free energies' mean size). In 189 reactions with no outer waters, ωB97M-V by Psi4 was 0.9 kJ/mol from the main method on average (1.3% of their free energies' mean size).", "runs": "The runs below include those on rival forms, whose warnings needn't apply to the forms that are used."}, "results": [{"model": "with 12 outer waters", "equation": "[GeF(H₂O)₂]⁺ ⇌ [GeF(OH)(H₂O)] + H⁺", "known_error": "Against 183 pKa values of complexes and oxoacids that were measured, or follow from measured constants, ωB97M-V's values with 12 outer waters were 1.6 powers of ten off on average (26% of their mean size), with a mean error of −0.3. The other methods' average misses were: PBE0-D3(BJ) 2.2, r²SCAN-D4 2.6, CCSD(T) 2.1 (on 81). Between like-charged cases that differ only in the ion or the ligand, the 1548 changes were off by 55% of their measured mean size, and 90% of the 1221 of a power of ten or more had the right sign. Within one oxidation state, the 563 changes were off by 80% of their measured mean size, and 85% of the 362 of a power of ten or more had the right sign. The check of ωB97M-V, whose marks were 2 powers of ten, 50% and 85%, was missed. For the 50 with this case's charges, the mean error was −0.1, with a standard deviation of 2.5. Too few have this ion or this ligand to give an error for those.", "scatter": "Independent searches of one solute's outer waters scatter by about 6 kJ/mol, which here is a standard deviation of about 1.4 in the value.", "pKa": {"ωB97M-V": 0.4, "PBE0-D3(BJ)": 0.0, "r²SCAN-D4": -1.1}, "agreement": "The 3 methods differ in sign, and span 1.5. They share the structures and the model of the water, whose errors aren't in that spread."}, {"model": "with no outer waters", "equation": "[GeF(H₂O)₂]⁺ + H₂O ⇌ [GeF(OH)(H₂O)₂] + H⁺", "known_error": "Against 184 pKa values of complexes and oxoacids that were measured, or follow from measured constants, ωB97M-V's values with no outer waters were 3.7 powers of ten off on average (61% of their mean size), with a mean error of −1.6. The other methods' average misses were: PBE0-D3(BJ) 3.7, r²SCAN-D4 3.6, LC-ωPBE-D3(BJ) 3.8, CCSD(T) 4.3 (on 98). Between like-charged cases that differ only in the ion or the ligand, the 1583 changes were off by 91% of their measured mean size, and 87% of the 1256 of a power of ten or more had the right sign. Within one oxidation state, the 564 changes were off by 118% of their measured mean size, and 85% of the 363 of a power of ten or more had the right sign. The check of ωB97M-V, whose marks were 2 powers of ten, 50% and 85%, was missed. For the 50 with this case's charges, the mean error was −2.6, with a standard deviation of 3.1. Too few have this ion or this ligand to give an error for those.", "pKa": {"ωB97M-V": -3.0, "PBE0-D3(BJ)": -0.9, "r²SCAN-D4": -2.6, "LC-ωPBE-D3(BJ)": -0.5, "CCSD(T)": -0.9}, "agreement": "The 5 methods agree in sign, and span 2.5, or 83% of ωB97M-V's value. They share the structures and the model of the water, whose errors aren't in that spread.", "in_another_continuum": {"ωB97M-V in C-PCM": -7.8}}], "free_energy's_parts_kJ_per_mol": {"ωB97M-V energy in a vacuum": 843.7, "ωB97M-V SMD solvation": 280.1, "the protons' cited hydration": -1112.5, "B3LYP-D4 nuclear motion, with spin and symmetry": -28.2, "total with no outer waters": -16.9, "ωB97M-V change to the model with outer waters": 19.0, "total with 12 outer waters": 2.2}, "species": [{"species": "[GeF(H₂O)₂]⁺", "spin": "singlet", "coordination_number": 3, "shape": "trigonal pyramidal", "bonds_to_the_centre": [{"donor": "F", "B3LYP-D4_lengths_Å": [1.813], "ωB97M-V_bond_orders": [0.67]}, {"donor": "H₂O", "B3LYP-D4_lengths_Å": [2.092, 2.093], "ωB97M-V_bond_orders": [0.45, 0.45]}], "ωB97M-V_charges_e": {"Ge": 1.1, "F": -0.6, "H₂O, on average": 0.25}, "most_positive_proton": {"on": "O", "ωB97M-V_charge_e": 0.454, "B3LYP-D4_bond_length_Å": 0.976}, "ωB97M-V_levels_eV": {"highest filled": -10.818, "lowest empty": 0.732}, "ωB97M-V_dipole_D": 9.63, "ωB97M-V_SMD_solvation_energy_kJ_per_mol": -349.7, "CCSD_T1_diagnostic": 0.0132, "B3LYP-D4_zero_point_energy_kJ_per_mol": 134.0, "symmetry_number": 1, "searched": {"relaxations by the learned potential": 132, "constitutions ranked by DFT": 6, "forms that DFT began to relax": 6}, "other_forms": [{"form": "[GeF(H₂O)₃]⁺", "spin": "singlet", "shape": "seesaw", "donors": {"F": 1, "H₂O": 3}, "free_energy_above_it_with_no_outer_waters_kJ_per_mol": {"ωB97M-V": 4.2, "PBE0-D3(BJ)": 4.3, "r²SCAN-D4": 1.1, "LC-ωPBE-D3(BJ)": 8.6}}, {"form": "[GeF(H₂O)₄]⁺", "spin": "singlet", "shape": "square pyramidal", "donors": {"F": 1, "H₂O": 4}, "free_energy_above_it_with_no_outer_waters_kJ_per_mol": {"ωB97M-V": 20.3, "PBE0-D3(BJ)": 19.9, "r²SCAN-D4": 16.4, "LC-ωPBE-D3(BJ)": 28.7}}], "B3LYP-D4_harmonic_wavenumbers_cm⁻¹": "126 133 164 190 207 298 323 442 476 560 694 716 1584 1589 3683 3685 3764 3764", "B3LYP-D4_atoms_Å": "Ge 0.000 0.000 0.000; F 0.203 1.341 -1.204; O -1.545 -0.734 -1.207; O -1.338 1.241 1.025; H -1.818 0.841 1.774; H -2.061 -1.480 -0.848; H -2.187 -0.099 -1.578; H -1.992 1.748 0.507", "forms_compared_with_outer_waters": {"about": "Each is from its own search, and as DFT left it. Their free energies are by ωB97M-V and the learned potential's vibrations, and are unsure by about 10 kJ/mol. ", "forms": [{"form": "[GeF(H₂O)₂]⁺", "spin": "singlet", "shape": "trigonal pyramidal", "donors": {"F": 1, "H₂O": 2}, "free_energy_kJ_per_mol": 0}, {"form": "[GeF(H₂O)₃]⁺", "spin": "singlet", "shape": "seesaw", "donors": {"F": 1, "H₂O": 3}, "free_energy_kJ_per_mol": 3}]}, "its_clusters_with_outer_waters": [{"hydrogen_bonds_given_to_the_outer_waters": 4, "hydrogen_bonds_taken_from_them": 1, "ωB97M-V_charge_on_them_e": 0.42, "B3LYP-D4_bonds_to_the_centre_Å": {"F": [1.853], "H₂O": [2.009, 2.013]}, "ωB97M-V_chemical_potential_less_that_with_no_outer_waters_kJ_per_mol": -30.9}], "the_first_cluster's_B3LYP-D4_atoms_Å": "Ge 0.000 0.000 0.000; F 0.554 1.304 -1.194; O -0.323 -1.259 -1.537; O -1.878 0.706 -0.107; H -2.515 0.068 0.353; H -1.151 -1.837 -1.412; H -0.417 -0.833 -2.453; H -2.241 0.852 -1.053; O 0.680 5.732 -2.262; H -0.261 5.927 -2.028; H 1.167 5.784 -1.426; O -2.538 -2.604 -1.215; H -2.509 -3.587 -1.317; H -3.155 -2.259 -1.905; O 0.140 3.195 -3.129; H 0.272 2.570 -2.387; H 0.459 4.076 -2.808; O -3.338 -1.184 0.970; H -4.301 -1.073 0.971; H -3.144 -1.828 0.243; O -2.400 -5.331 -1.408; H -1.690 -5.629 -1.999; H -3.203 -5.738 -1.771; O -2.529 3.662 -3.181; H -1.552 3.491 -3.254; H -2.829 3.846 -4.085; O -2.030 6.064 -1.847; H -2.321 5.226 -2.277; H -2.322 5.989 -0.926; O -4.095 -1.338 -3.087; H -3.835 -0.408 -2.888; H -5.064 -1.361 -3.074; O -2.417 -1.939 -5.211; H -2.155 -2.871 -5.156; H -3.106 -1.824 -4.516; O -2.774 1.000 -2.513; H -2.849 1.954 -2.755; H -2.024 0.652 -3.063; O 0.828 1.550 -5.192; H 0.697 2.249 -4.505; H 1.777 1.351 -5.176; O -0.773 -0.213 -3.876; H -0.150 0.338 -4.414; H -1.240 -0.847 -4.474"}, {"species": "[GeF(OH)(H₂O)₂]", "spin": "singlet", "coordination_number": 4, "shape": "seesaw", "opposite_each_other": ["H₂O and H₂O"], "bonds_to_the_centre": [{"donor": "F", "B3LYP-D4_lengths_Å": [1.852], "ωB97M-V_bond_orders": [0.59]}, {"donor": "OH", "B3LYP-D4_lengths_Å": [1.861], "ωB97M-V_bond_orders": [0.77]}, {"donor": "H₂O", "B3LYP-D4_lengths_Å": [2.47, 2.491], "ωB97M-V_bond_orders": [0.22, 0.21]}], "ωB97M-V_charges_e": {"Ge": 0.92, "F": -0.64, "H₂O, on average": 0.12, "OH": -0.52}, "most_positive_proton": {"on": "O", "ωB97M-V_charge_e": 0.423, "B3LYP-D4_bond_length_Å": 0.972}, "ωB97M-V_levels_eV": {"highest filled": -9.207, "lowest empty": 0.994}, "ωB97M-V_dipole_D": 7.04, "ωB97M-V_SMD_solvation_energy_kJ_per_mol": -100.3, "CCSD_T1_diagnostic": 0.0139, "B3LYP-D4_zero_point_energy_kJ_per_mol": 161.6, "symmetry_number": 1, "searched": {"relaxations by the learned potential": 132, "constitutions ranked by DFT": 3, "forms that DFT began to relax": 6}, "other_forms": [{"form": "[GeF(OH)(H₂O)]", "spin": "singlet", "shape": "trigonal pyramidal", "donors": {"F": 1, "OH": 1, "H₂O": 1}, "free_energy_above_it_with_no_outer_waters_kJ_per_mol": {"ωB97M-V": -15.5, "PBE0-D3(BJ)": -16.2, "r²SCAN-D4": -14.9, "LC-ωPBE-D3(BJ)": -18.9}}, {"form": "[GeF(OH)]", "spin": "singlet", "shape": "bent", "donors": {"F": 1, "OH": 1}, "free_energy_above_it_with_no_outer_waters_kJ_per_mol": {"ωB97M-V": -1.8, "PBE0-D3(BJ)": -1.1, "r²SCAN-D4": 4.8, "LC-ωPBE-D3(BJ)": -4.9}}], "B3LYP-D4_harmonic_wavenumbers_cm⁻¹": "64 69 85 97 115 151 159 179 250 259 365 392 433 454 496 553 833 1576 1576 3742 3743 3780 3823 3824", "B3LYP-D4_atoms_Å": "Ge 0.000 0.000 0.000; F 0.044 -0.744 1.695; O -2.345 0.470 0.619; O 2.413 -0.614 0.025; O 0.471 1.666 0.683; H 0.555 2.318 -0.031; H -2.802 0.926 -0.107; H 2.887 -0.047 0.657; H 2.819 -0.413 -0.834; H -2.387 1.092 1.365", "its_clusters_with_outer_waters": [{"its_form_in_this_cluster": {"form": "[GeF(OH)(H₂O)]", "spin": "singlet", "shape": "trigonal pyramidal", "donors": {"F": 1, "H₂O": 1, "OH": 1}}, "hydrogen_bonds_given_to_the_outer_waters": 3, "hydrogen_bonds_taken_from_them": 4, "ωB97M-V_charge_on_them_e": 0.03, "B3LYP-D4_bonds_to_the_centre_Å": {"F": [1.917], "OH": [1.875], "H₂O": [2.005]}, "ωB97M-V_chemical_potential_less_that_with_no_outer_waters_kJ_per_mol": -9.9}], "the_first_cluster's_B3LYP-D4_atoms_Å": "Ge 0.000 0.000 0.000; F 0.597 -1.469 1.076; O -1.745 -0.081 0.984; O 3.400 -1.273 1.059; O 0.643 1.282 1.207; H 1.524 1.644 0.955; H -2.528 0.458 0.616; H 2.440 -1.445 1.129; H 3.478 -0.679 0.276; H -1.809 0.021 1.985; O -0.985 2.356 4.548; H -1.022 2.689 5.457; H -0.131 1.855 4.464; O -2.866 3.835 0.490; H -3.452 4.469 0.931; H -2.074 3.757 1.084; O 1.846 4.733 1.873; H 0.934 4.370 1.992; H 2.123 5.010 2.759; O -0.638 3.503 2.026; H -0.845 3.278 2.959; H -0.236 2.665 1.672; O 3.516 0.595 -1.017; H 3.415 1.377 -0.429; H 4.387 0.699 -1.428; O -0.120 -1.669 3.741; H -0.984 -1.210 3.758; H 0.115 -1.691 2.790; O -3.835 1.293 0.301; H -3.546 2.238 0.374; H -4.343 1.114 1.122; O 1.146 0.842 3.843; H 0.938 1.001 2.885; H 0.812 -0.072 3.987; O -2.298 0.147 3.549; H -1.951 0.969 3.967; H -3.262 0.289 3.418; O 3.180 2.479 0.972; H 3.481 1.967 1.760; H 2.784 3.317 1.313; O -4.958 0.596 2.807; H -5.457 1.273 3.292; H -5.534 -0.186 2.808; O 3.820 0.687 3.007; H 3.727 -0.057 2.366; H 2.939 0.726 3.444"}], "run_times": ["a search by a learned potential (OrbMol-v2, with a cheap continuum), with single points and forces by B3LYP-D4 in C-PCM water in PySCF, 2 runs (10 to 14 atoms): 98 to 173 s each on 8 vCPUs (AMD EPYC).", "relaxation of the likeliest forms by B3LYP-D4 in C-PCM water, in PySCF (14 atoms): 259 s on 8 vCPUs (Intel Xeon).", "a search by a learned potential (OrbMol-v2, with a cheap continuum), with single points by B3LYP-D4 in C-PCM water in PySCF (3 atoms): 18 s on 8 vCPUs (AMD EPYC).", "relaxation of the likeliest forms by B3LYP-D4 in C-PCM water, in PySCF, 2 runs (3 to 10 atoms): 17 to 218 s each on 4 vCPUs (AMD EPYC).", "vibrations by B3LYP-D4 in C-PCM water, in PySCF, 7 runs (3 to 14 atoms): 5 to 311 s each on 4 vCPUs (AMD EPYC).", "def2-TZVPD single points in PySCF, in four functionals in SMD water, and in ωB97M-V also in C-PCM and a vacuum, 9 runs (3 to 14 atoms): 11 to 216 s each on 4 vCPUs (AMD EPYC).", "a search of outer waters by a learned potential (OrbMol-v2, with a cheap continuum), 5 runs (43 to 50 atoms): 597 to 1,104 s each on 32 vCPUs (AMD EPYC, Intel Xeon).", "relaxation with outer waters by B3LYP-D4 in C-PCM water, in PySCF, 5 runs (43 to 50 atoms): 340 to 1,316 s each on 16 vCPUs (AMD EPYC, Intel Xeon).", "def2-TZVPD single points in PySCF, in three functionals in SMD water, 5 runs (43 to 50 atoms): 472 to 840 s each on 16 vCPUs (AMD EPYC, Intel Xeon).", "vibrations with outer waters by B3LYP-D4 in C-PCM water, in PySCF, 2 runs (44 to 46 atoms): 1,766 to 1,786 s each on 32 vCPUs (AMD EPYC)."]}